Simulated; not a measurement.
{"film": "Ti5Si3", "face": "Ti₅Si₃(0001)", "precursor": "Ti(CH3)Cl3", "co_reactants": ["SiH4", "H2"], "about": "A calculated cycle of thermal atomic layer deposition (ALD), in growth on one face of the film itself, so it says nothing of nucleation on another material. Its values are calculated, and use a measurement only where they say so. The precursor and the process may never have been tried, and volatility wasn't calculated. * marks an adsorbed species, (g) a gas and (s) a solid. Formulas show which atoms are joined, and no multiple bonds.", "caveat": "In rev-vdW-DF2's tests of this slab with Cl, CO and an adatom, a finer k-mesh than the energies' moved an energy of adsorption by up to 0.005 eV (0.2%), and more held layers by 0.08 eV (3.8%), where the percentages are of those energies' mean size. The moments lie in the slab's held underside, and the calculated crystal has none. They vary by a few μB a cell with the method and the k-mesh, at little cost in energy. r²SCAN+rVV10 would make the clean slab a stronger magnet, and 10 meV an atom lower than without spin, but that state isn't used.", "series": ["Thermal ALD on Ti₅Si₃(0001) with SiH4 and then H2, in which the metal's precursor changes", "Thermal ALD on Ti₅Si₃(0001) from Ti(CH3)Cl3, in which the co-reactant changes", "Thermal ALD from Ti(CH3)Cl3 and SiH4 and then H2, in which the film or its face changes"], "conditions": "Ti(CH3)Cl3 at 10 Pa for 2 s, then SiH4 at 100 Pa for 10 s, then H2 at 100 Pa for 10 s, each followed by 5 s in vacuum.", "method": {"slab": "The slab was cut from the crystal at rev-vdW-DF2's lattice (a = 7.444, c = 5.105 Å), and is 7.7 Å thick, with its lowest 53% of atoms held and Si and Ti outermost. In rev-vdW-DF2 it had the lowest surface energy of 13 endings of 3 low-index faces that aren't polar, each in its smallest cell, at chemical potentials midway between those of the film's equilibria with its two neighbouring solids. It's a magnet in rev-vdW-DF2, with up to 0.3 μB on an atom, and the learned potentials that proposed its structures take no spin.", "dft": "Plane-wave PAW DFT in our DFT code. Each adsorbed fragment and each step was calculated alone on a slab about 11 to 14 Å wide. Learned potentials proposed poses and paths, and rev-vdW-DF2 gave the structures and the adsorbates' harmonic vibrations. r²SCAN+rVV10, optB88-vdW and RPBE are single points on those. optB88-vdW is close kin to rev-vdW-DF2, so their agreement shows little. RPBE has no dispersion, and can leave a molecule unbound on those structures, which acts as a false barrier to its landing, so its kinetics means little for bulky precursors. r²SCAN+rVV10 would make this slab a magnet, so for states with a moment it ran without spin, and rev-vdW-DF2's change with spin was added. ", "network": "The steps were listed by rule: the loss of each ligand, the scissions of small fragments, chosen transfers of H and of ligands, and the ways to volatile products. A step outside that list may be faster. A metal complex or silane that any of our cycles doses is taken only in the pose in which it lands, even where a step makes it on the face. Some have a form that is lower by 0.2 to about 2 eV, so such a step can be far too slow. No step here joins C* to C2*, which can matter. ", "rates": "Harmonic transition-state theory, on the adsorbates' own modes less a saddle's lowest, with those under 50 cm⁻¹ raised to that, and ideal gases with their full entropy. There's no tunnelling, and equivalent paths count once. Diffusion and a molecule's landing in its adsorbed state are assumed to have no barrier. An atom joins or leaves a solid, with no barrier, as a bare adatom. On a flat face a lone one usually lies well above the solid, so the last ligand may leave more easily at a real step or island. A metal atom can also do so with one of the face's O, as at a kink, and in a further run with one halogen. Either can give etching, which may or may not be real. Where DFT's layers of a compound film's own elements, or of Al or Zn, gather into islands, atoms also pass straight between those and the solids, which can speed etching as well as growth, though a step's values are a lone adatom's. Other atoms first have to leave theirs.", "simulation": "Our own mean-field rate equations, with 15 sites a nm² and nothing fitted to measurements, ran from the clean face for up to 100 cycles. Residues can go on building up for thousands, so even a growth that isn't marked as still changing may later fall, or stop. By-products never return, one with a metal, Si or B but no C or H leaves no faster than its vapour pressure in that functional allows (where it isn't also a reactant, and the calculated solids and 100 Pa of O2 can make it up; RPBE's is often many powers of ten above the others', and can give false etching), and the face keeps its structure. In a cycle, residues stay on top and block the face, and a solid that their chemical potentials favour is only noted. The precursor was also run by itself, on the steps that all its cycles on this face share, and once more with its metal's carbides, nitrides, oxides and phosphides free to grow and one atomic layer of the film within reach. Any carbon of its own can also become graphite, with no barrier, in a third such run, and in no other. In those three its own O, and its N except on a nitride, are crowded as its other fragments are. No other solid has a surface of its own, so the model can miss the growth of an oxide that ends a real window. The cycles ended sooner only where they repeated exactly, or were very slow to integrate. Any others are marked as still changing if their deposit varied by over 5% plus 0.005 atoms a nm² in the last 30, unless they swing. A swing's mean can depend on the time steps. The metal and each calculated compound of the film's two elements can grow, with no barrier to nucleation or to mixing, though a bare metal atom reaches a compound only through its pure solid, and one atomic layer of the earlier film can react in each cycle, or in the whole of a reactant's run by itself. Many windows rest on that depth. Si or B that nothing takes up stays adsorbed, so its dose limits itself by assumption. Bare foreign adatoms that are under 1e-20 a site name no solid, unless the face also holds islands of them, or bare carbon chains.", "crowding": "A fragment's binding weakens as in DFT's layers of it, or of one with the same two or more atoms other than H, and steeply beyond the densest, which a small cell can make too sharp for a large ligand. Any other, and NH3, is raised by the layer's spreading pressure times its van der Waals footprint, and if it's volatile by at most its binding. Any attraction in DFT's layers is left out, unless single atoms gather into islands. A gas with a calculated vapour pressure counts as volatile above 1e-4 Pa, a sharp switch that can itself start or stop the growth. Only this cycle's own layers lend their curves, so another cycle on this face may crowd the same fragment differently. A molecule that may lie on top of the layer takes almost no room, so one that evaporates slowly can pile up past a layer. A metal complex's saddle is raised as its reactants are, and any other by the mean of its two sides. There are no hydrogen bonds between unlike species, so NH3 and H2O are hindered too much. In 5678 of our rev-vdW-DF2 calculations of a fragment or a saddle in a layer of another, made after this rule was chosen, the mean rise was 0.52 eV, and 0.80 eV by this rule, whose mean error was 0.50 eV (77% of the rises' mean size). 40% of those layers were of O, CO, Cl or F, and 75% on pure metals. A full layer can jam, since a step's products need their whole size in it, which can give a false lack of growth. Growth can be very sensitive to those sizes: making one residue 7% smaller cut one cycle's a hundredfold, and giving fragments that differ only in H their own sizes, in place of one, moved some onsets by over 200 K, in several functionals alike. The model also assumes that H crowds only H, that bare metal atoms crowd only each other, that a co-reactant's own O, N, halogen, Si, B, Al or Zn species crowd only each other (but for O beside a halide or oxide precursor), and that all the rest crowd each other. In DFT's layers those groups do crowd each other. The assumption stands in for a real layer's defects and for reactions on top of it, so the groups' amounts can add up to more than a real face holds. One further run has a single group."}, "checks_against_measurements": ["This model missed our pass mark against published processes (70% of each outcome right, and temperatures within 50 K, better than guessing their median and 75% in order). So did an earlier version, whose cases guided its changes. It ran at its own doses, on flat faces, and is fitted to no case, but wasn't built blind to any. Growth counted, self-limited or not, at any temperature that the paper tried, unless one foreign solid stayed favoured. The figures are rev-vdW-DF2's. Its new cases are too few for a pass. Of 6 processes that grew the metal, it grew it in 3, but all of those are just old cases with one more dose. In 6 that grew an oxide or a nitride, it grew no metal, but nothing else either. For 7 precursors, its temperatures of decomposition were a mean 219 K from the published ones (42% of the absolute temperature; +162 K with its sign), or 120 K (23%; +40 K) if their carbon can become graphite, against 85 K for guessing their median. Many of the published ones are only upper bounds, and one is disputed. On the old cases, which are no test of the changes, it grew the metal in 19 of the 24 that did (RPBE in 4, and rev-vdW-DF2 in 2 if every adsorbate crowds every other), and wrongly in 3 of the 11 that didn't. It was off by 78 K (16%; +58 K) in 18 lowest reported temperatures of growth, against 47 K for guessing, and by 267 K (50%; +255 K) in 8 of decomposition, or 126 K (24%; +37 K) with graphite, against 86 K. Temperatures outside 50 to 650 °C count as those ends, and without graphite 9 of the 15 precursors didn't decompose below 650 °C. Most of the processes that grew the metal burn the ligands of Ru, Rh or Ir, and none confirms the model's growth from a chloride, or of a silicide or an aluminide.", "The model also missed our pass mark on published processes for Co, Cu, Ni, Pt, W and four nitrides, with no silicide or aluminide among them. They were listed beforehand, but the model was then changed after runs on closely related cycles, and a few weren't calculated. In rev-vdW-DF2 it grew the metal in 13 of 15 that did (7 if every adsorbate crowds every other, and 4 in RPBE), though two of those were only a Cu precursor's own decomposition. The count stayed at 13 until more of nitrogen's steps were added, which made it 14, but that came after these results had been seen, so the gain is no test. It grew the metal in just 2 of 12 more that had been set aside as poorer tests. It grew a conducting nitride in 2 of 10 that did, and only from 450 °C. Of 28 that gave an oxide, another nitride or nothing, it wrongly grew the conductor in 11 (4 with that crowding), and nothing in 14. With O₂ or O₃ as the only co-reactant, all 12 processes of Co, Cu, Ni and W really gave oxides, but it gave the metal in 7. It was off by a mean 122 K (23% of the absolute temperature; +89 K with its sign) in 11 lowest reported temperatures of growth, most of all on the nitrides, against 79 K for guessing their median. In 11 temperatures of decomposition, many only bounds and none on Cu or Ni, it was off by 264 K (51%; +264 K), or 135 K (26%; +84 K) with graphite, against 66 K. Those figures count as 650 °C the 2 that didn't grow below that, and the 7 that didn't decompose (1 with graphite).", "Against the tabulated enthalpies of 26 whole reactions of 12 precursors (halides, carbonyls and RuO₄), for each molecule of precursor, the mean absolute error was 1.57 eV (47% of the mean size) in rev-vdW-DF2, 1.59 (47%) in r²SCAN+rVV10, 1.94 (57%) in optB88-vdW and 1.76 (52%) in RPBE. Every one was too far uphill in every method, so the methods' spread doesn't show this error. VASP repeated three of them in all but RPBE, and was a further 0.05 to 0.36 eV uphill (2% to 13% of the error). In rev-vdW-DF2, 93 differences between them of over 0.3 eV (5.1 on average) were 15% off, and 95% had the right sign. So rev-vdW-DF2 missed our pass mark (0.5 eV and 15%). For 3 that burn two precursors' ligands, the mean absolute error was 5.53 eV (8.9% of the mean size) in rev-vdW-DF2, 4.46 (7.1%) in r²SCAN+rVV10, 5.67 (9.1%) in optB88-vdW and 4.88 (7.8%) in RPBE. So rev-vdW-DF2 missed our pass mark (the same).", "Against 15 barriers of small molecules on Ru, Rh, Ir and NiAl, derived from measurements (three are those of functionals that match molecular beams, one of them RPBE), the mean absolute error was 0.41 eV (46% of the mean size) in rev-vdW-DF2, 0.50 (55%) in r²SCAN+rVV10, 0.35 (39%) in optB88-vdW and 0.16 (18%) in RPBE. On average rev-vdW-DF2 put the 7 from the gas 0.56 eV (77%) too low, the 5 splittings on the surface 0.29 eV (31%) too low and the 3 recombinations 0.28 eV (22%) too high. In rev-vdW-DF2, 29 differences between them of over 0.2 eV (0.87 on average) were 58% off, and 86% had the right sign. So rev-vdW-DF2 missed our pass mark (0.2 eV and 25%, with differences under 50% off and 85% right in sign). RPBE met it. Trends between faces are barely tested. No measured case had a halogen, a precursor or a large ligand, or was on Mo or a silicide.", "Against 9 binding energies of H, O and small molecules on Ru, Rh and Ir, derived from measurements, the mean absolute error was 0.33 eV (29% of the mean size) in rev-vdW-DF2, 0.49 (43%) in r²SCAN+rVV10, 0.33 (29%) in optB88-vdW and 0.29 (25%) in RPBE. In rev-vdW-DF2, all of them were too strong. RPBE's error is mostly that of NH₃ and two alkanes, which it binds too weakly or not at all. In rev-vdW-DF2, 7 differences between them of over 0.2 eV (0.61 on average) were 25% off, and 100% had the right sign. So rev-vdW-DF2 missed our pass mark (0.2 eV and 25%, with differences under 50% off and 85% right in sign). Trends between faces are barely tested. No measured case had a halogen, a precursor or a large ligand, or was on Mo or a compound."], "this_network": {"fragments": 51, "steps": {"with a saddle": 69, "with no saddle on their lowest proposed path": 8, "with an estimated top": 4, "dropped, since a fragment of theirs falls apart by itself": 1}, "layers": 12}, "how_steps_are_given": "Each functional's list is the reaction energy and the barrier (electronic, in eV), and log10 of the rate constant per second at 200, 300 and 400 °C. All are for the bare face, and count from reactants that lie apart, so crowding changes them. A rate is the constant times each reactant's coverage, and a landing's is for one site at its dose's pressure. The bonds and the prefactor are rev-vdW-DF2's, and the prefactor goes with the electronic barrier at 300 °C. The lists of fastest steps rank only scissions, chosen transfers and desorption, and not additions or most other reverse steps, which may be faster.", "cycle": {"simulation": "rev-vdW-DF2's at 400 °C", "outcome": "no growth of Ti5Si3, with solid SiC favoured", "route": "A closed route for one unit of film, which doesn't run at any useful rate. It's pieced together from the commonest steps in any of that simulation's cycles, with a preference for taking up a co-reactant and for ordinary by-products. On balance this route takes up no H2.", "net": {"reaction": "5 Ti(CH3)Cl3(g) + 18 SiH4(g) → Ti5Si3(s) + 5/2 C2H4(g) + 15 SiH3Cl(g) + 16 H2(g)", "electronic energy, and free energy at 200, 300 and 400 °C with each gas at 1 bar, in eV": {"rev-vdW-DF2": [2.38, -3.58, -4.69, -5.84], "r²SCAN+rVV10": [3.28, -2.68, -3.79, -4.95], "optB88-vdW": [3.57, -2.39, -3.5, -4.65], "RPBE": [3.89, -2.06, -3.17, -4.33]}, "agreement": "The functionals agree on the sign at 300 °C, where they differ by up to 1.52 eV, or 40% of its mean size.", "by_other_methods": {"about": "Enthalpy at 298 K, partly from measurement. The gases and the solid's free atoms are in each method, in Gaussians, with rev-vdW-DF2's vibrations. The atoms condense by their elements' measured enthalpies of sublimation (CRC Handbook, 2000), and a compound forms from its elements in rev-vdW-DF2. It has no spin–orbit coupling, whose lowering of a heavy atom would put deposition further downhill. No rate or simulation uses it. Against the tabulated enthalpies of 12 reductions of gaseous halides and oxides by H₂, the mean absolute error was 0.46 eV (20% of the mean size) in ωB97M-V, 0.55 (23%) in ωB97M(2) and 0.35 (15%) in CCSD(T). So ωB97M-V missed our pass mark (0.5 eV and 15%). On the 26 reactions by which the slabs' methods were checked, the mean absolute error was 0.72 eV (21% of the mean size) in ωB97M-V, 0.85 (25%) in ωB97M(2) and 0.32 (9.4%) in CCSD(T). On the 3 that burn ligands, the mean absolute error was 1.68 eV (2.7% of the mean size) in ωB97M-V, 1.68 (2.7%) in ωB97M(2) and 0.32 (2.1%) in CCSD(T) (on the 1 that gave a value). No scored case had Rh or Ir.", "enthalpy_at_25_°C_eV": {"CCSD(T)": -0.14, "ωB97M-V": -2.23, "ωB97M(2)": -0.47}}}, "doses": [{"dose": "Ti(CH3)Cl3", "sum": "5 Ti(CH3)Cl3(g) + 18 Si* + 40 H* → Ti5Si3(s) + 5/2 C2H4(g) + 15 SiH3Cl(g)", "steps": [{"step": "Ti(CH3)Cl3(g) → Ti(CH3)Cl3*", "times": "5", "rev-vdW-DF2": [-2.87, 0.0, 3.8, 3.8, 3.7], "r²SCAN+rVV10": [-3.0, 0.0, 3.8, 3.8, 3.7], "optB88-vdW": [-2.83, 0.0, 3.8, 3.8, 3.7], "RPBE": [-1.39, 0.0, 3.8, 3.8, 3.7]}, {"step": "Ti(CH3)Cl3* → Ti(CH2)Cl3* + H*", "times": "5", "rev-vdW-DF2": [-1.27, 0.4, 9.8, 10.2, 10.5], "r²SCAN+rVV10": [-1.3, 0.48, 9.0, 9.5, 9.9], "optB88-vdW": [-1.22, 0.49, 8.9, 9.5, 9.9], "RPBE": [-0.76, 0.86, 4.9, 6.2, 7.1], "bonds_at_the_saddle": "C–H 1.56 Å", "log10_prefactor": 13.8}, {"step": "Ti(CH2)Cl3* → TiCl3* + CH2*", "times": "5", "rev-vdW-DF2": [-1.33, 0.14, 11.7, 12.0, 12.2], "r²SCAN+rVV10": [-1.39, 0.16, 11.5, 11.9, 12.1], "optB88-vdW": [-1.25, 0.11, 12.0, 12.3, 12.5], "RPBE": [-1.37, 0.0, 13.0, 13.1, 13.1], "bonds_at_the_saddle": "Ti–C 2.77 Å", "log10_prefactor": 13.3}, {"step": "TiCl3* → TiCl2* + Cl*", "times": "5", "rev-vdW-DF2": [-0.57, 0.37, 8.7, 9.4, 9.8], "r²SCAN+rVV10": [-0.56, 0.42, 8.2, 8.9, 9.5], "optB88-vdW": [-0.53, 0.37, 8.7, 9.4, 9.8], "RPBE": [-0.45, 0.43, 8.0, 8.8, 9.4], "bonds_at_the_saddle": "Ti–Cl 2.91 Å", "log10_prefactor": 12.6}, {"step": "TiCl2* → TiCl* + Cl*", "times": "5", "rev-vdW-DF2": [-0.51, 0.35, 9.0, 9.6, 10.1], "r²SCAN+rVV10": [-0.51, 0.39, 8.6, 9.3, 9.8], "optB88-vdW": [-0.47, 0.33, 9.1, 9.7, 10.2], "RPBE": [-0.37, 0.38, 8.7, 9.4, 9.8], "bonds_at_the_saddle": "Ti–Cl 2.83 Å", "log10_prefactor": 12.7}, {"step": "TiCl* → Ti* + Cl*", "times": "5", "rev-vdW-DF2": [-0.4, 0.46, 7.8, 8.6, 9.2], "r²SCAN+rVV10": [-0.39, 0.51, 7.3, 8.2, 8.9], "optB88-vdW": [-0.36, 0.46, 7.8, 8.6, 9.2], "RPBE": [-0.2, 0.54, 7.0, 8.0, 8.7], "bonds_at_the_saddle": "Ti–Cl 2.94 Å", "log10_prefactor": 12.7}, {"step": "2 CH2* → C2H4*", "times": "5/2", "rev-vdW-DF2": [0.51, 1.75, -7.0, -3.7, -1.3], "r²SCAN+rVV10": [0.52, 1.85, -8.0, -4.5, -2.1], "optB88-vdW": [0.42, 1.67, -6.2, -3.0, -0.8], "RPBE": [0.17, 1.54, -4.8, -1.8, 0.2], "bonds_at_the_saddle": "C–C 2.28 Å", "log10_prefactor": 11.7}, {"step": "C2H4* → C2H4(g)", "times": "5/2", "rev-vdW-DF2": [1.95, 1.95, -3.6, 0.0, 2.5], "r²SCAN+rVV10": [2.11, 2.11, -5.4, -1.5, 1.2], "optB88-vdW": [1.86, 1.86, -2.7, 0.7, 3.1], "RPBE": [1.07, 1.07, 5.8, 7.7, 9.1], "log10_prefactor": 17.1}, {"step": "Ti* → Ti(s)", "times": "5", "reaction_energy_eV": {"rev-vdW-DF2": 0.0, "r²SCAN+rVV10": -0.03, "optB88-vdW": -0.03, "RPBE": 0.03}}, {"step": "Ti(s) + Si* → TiSi(s)", "times": "5", "reaction_energy_eV": {"rev-vdW-DF2": -1.29, "r²SCAN+rVV10": -1.45, "optB88-vdW": -1.22, "RPBE": -1.39}}, {"step": "5/2 TiSi(s) → 1/2 Ti5Si3(s) + Si*", "times": "2", "reaction_energy_eV": {"rev-vdW-DF2": 0.51, "r²SCAN+rVV10": 0.6, "optB88-vdW": 0.47, "RPBE": 0.6}}, {"step": "Cl* + Si* → SiCl*", "times": "15", "rev-vdW-DF2": [1.47, 1.53, -2.9, -0.1, 1.9], "r²SCAN+rVV10": [1.6, 1.68, -4.5, -1.4, 0.8], "optB88-vdW": [1.46, 1.49, -2.5, 0.3, 2.2], "RPBE": [1.27, 1.33, -0.8, 1.6, 3.4], "bonds_at_the_saddle": "Si–Cl 2.59 Å", "log10_prefactor": 13.3}, {"step": "SiCl* + H* → SiHCl*", "times": "15", "rev-vdW-DF2": [0.52, 1.25, -0.7, 1.6, 3.2], "r²SCAN+rVV10": [0.53, 1.34, -1.6, 0.8, 2.6], "optB88-vdW": [0.5, 1.26, -0.9, 1.5, 3.1], "RPBE": [0.45, 1.24, -0.6, 1.7, 3.3], "bonds_at_the_saddle": "Si–H 2.17 Å", "log10_prefactor": 12.6}, {"step": "SiHCl* + H* → SiH2Cl*", "times": "15", "rev-vdW-DF2": [0.84, 1.22, 0.3, 2.6, 4.2], "r²SCAN+rVV10": [0.84, 1.37, -1.3, 1.3, 3.1], "optB88-vdW": [0.83, 1.2, 0.5, 2.8, 4.3], "RPBE": [0.76, 1.27, -0.2, 2.2, 3.8], "bonds_at_the_saddle": "Si–H 2.04 Å", "log10_prefactor": 13.3}, {"step": "SiH2Cl* + H* → SiH3Cl*, with no saddle by assumption", "times": "15", "note": "Many starts of SiH3Cl* fell apart as they relaxed on the learned potential PET-MAD, so the simulation lets it split and rejoin with no saddle, beside any path that has one. DFT didn't test that.", "reaction_energy_eV": {"rev-vdW-DF2": 1.08, "r²SCAN+rVV10": 1.15, "optB88-vdW": 1.05, "RPBE": 0.99}}, {"step": "SiH3Cl* → SiH3Cl(g)", "times": "15", "rev-vdW-DF2": [2.65, 2.65, -10.9, -6.1, -2.8], "r²SCAN+rVV10": [2.79, 2.79, -12.5, -7.4, -3.8], "optB88-vdW": [2.54, 2.54, -9.8, -5.2, -2.0], "RPBE": [1.71, 1.71, -0.9, 2.2, 4.3], "log10_prefactor": 17.2}]}, {"dose": "SiH4", "sum": "18 SiH4(g) → 18 Si* + 72 H*", "steps": [{"step": "SiH4(g) → SiH4*", "times": "18", "rev-vdW-DF2": [-2.4, 0.0, 5.2, 5.1, 5.1], "r²SCAN+rVV10": [-2.57, 0.0, 5.2, 5.1, 5.1], "optB88-vdW": [-2.27, 0.0, 5.2, 5.1, 5.1], "RPBE": [-1.66, 0.0, 5.2, 5.1, 5.1]}, {"step": "SiH4* → SiH3* + H*, with no saddle by assumption", "times": "18", "note": "Many starts of SiH4* fell apart as they relaxed on the learned potential PET-MAD, so the simulation lets it split and rejoin with no saddle, beside any path that has one. DFT didn't test that.", "reaction_energy_eV": {"rev-vdW-DF2": -1.04, "r²SCAN+rVV10": -1.08, "optB88-vdW": -1.04, "RPBE": -0.99}}, {"step": "SiH3* → SiH2* + H*", "times": "18", "rev-vdW-DF2": [-0.64, 0.56, 7.4, 8.4, 9.1], "r²SCAN+rVV10": [-0.66, 0.68, 6.1, 7.3, 8.2], "optB88-vdW": [-0.6, 0.59, 7.2, 8.2, 8.9], "RPBE": [-0.5, 0.75, 5.5, 6.8, 7.7], "bonds_at_the_saddle": "Si–H 2.02 Å", "log10_prefactor": 13.4}, {"step": "SiH2* → SiH* + H*", "times": "18", "rev-vdW-DF2": [-0.86, 0.38, 9.8, 10.5, 10.9], "r²SCAN+rVV10": [-0.9, 0.35, 10.1, 10.7, 11.1], "optB88-vdW": [-0.84, 0.41, 9.5, 10.2, 10.7], "RPBE": [-0.8, 0.33, 10.3, 10.9, 11.3], "bonds_at_the_saddle": "Si–H 2.12 Å", "log10_prefactor": 13.8}, {"step": "SiH* → Si* + H*", "times": "18", "rev-vdW-DF2": [-0.9, 0.25, 10.6, 11.0, 11.3], "r²SCAN+rVV10": [-0.99, 0.23, 10.7, 11.1, 11.4], "optB88-vdW": [-0.88, 0.27, 10.3, 10.7, 11.1], "RPBE": [-0.83, 0.26, 10.5, 10.9, 11.2], "bonds_at_the_saddle": "Si–H 2.11 Å", "log10_prefactor": 13.2}]}, {"dose": "H2", "sum": "32 H* → 16 H2(g)", "steps": [{"step": "2 H* → H2*", "times": "16", "rev-vdW-DF2": [2.3, 2.41, -12.1, -7.6, -4.4], "r²SCAN+rVV10": [2.49, 2.59, -14.1, -9.2, -5.8], "optB88-vdW": [2.28, 2.4, -12.1, -7.5, -4.4], "RPBE": [2.16, 2.29, -10.9, -6.5, -3.5], "bonds_at_the_saddle": "H–H 0.84 Å", "log10_prefactor": 13.6}, {"step": "H2* → H2(g)", "times": "16", "rev-vdW-DF2": [0.38, 0.38, 10.9, 11.4, 11.8], "r²SCAN+rVV10": [0.42, 0.42, 10.5, 11.1, 11.5], "optB88-vdW": [0.36, 0.36, 11.2, 11.7, 12.0], "RPBE": [0.17, 0.17, 13.0, 13.1, 13.1], "log10_prefactor": 14.8}]}]}, "competing_reactions": {"fastest_steps_of_each_reactant_and_ligand": {"Ti(CH3)Cl3*": [{"step": "Ti(CH3)Cl3* → Ti(CH3)Cl2* + Cl*, with no saddle by assumption", "note": "Many starts of Ti(CH3)Cl3* fell apart as they relaxed on the learned potential PET-MAD, so the simulation lets it split and rejoin with no saddle, beside any path that has one. DFT didn't test that.", "reaction_energy_eV": {"rev-vdW-DF2": -1.91, "r²SCAN+rVV10": -1.98, "optB88-vdW": -1.83, "RPBE": -1.64}}, {"step": "Ti(CH3)Cl3* → TiCl3* + CH3*", "rev-vdW-DF2": [-1.97, 0.21, 11.5, 11.8, 12.0], "r²SCAN+rVV10": [-2.03, 0.27, 10.9, 11.3, 11.6], "optB88-vdW": [-1.88, 0.24, 11.2, 11.6, 11.8], "RPBE": [-1.68, 0.58, 7.6, 8.6, 9.3], "bonds_at_the_saddle": "Ti–C 2.82 Å", "log10_prefactor": 13.7}, {"step": "Ti(CH3)Cl3* → Ti(CH3)Cl2* + Cl*", "rev-vdW-DF2": [-1.91, 0.13, 11.5, 11.7, 11.9], "r²SCAN+rVV10": [-1.98, 0.13, 11.4, 11.7, 11.8], "optB88-vdW": [-1.83, 0.13, 11.5, 11.7, 11.9], "RPBE": [-1.64, 0.17, 11.1, 11.4, 11.6], "bonds_at_the_saddle": "Ti–Cl 2.68 Å", "log10_prefactor": 12.8}, {"step": "Ti(CH3)Cl3* → Ti(CH3)Cl3(g)", "rev-vdW-DF2": [2.87, 2.87, -11.3, -6.2, -2.6], "r²SCAN+rVV10": [3.0, 3.0, -12.7, -7.4, -3.6], "optB88-vdW": [2.83, 2.83, -10.8, -5.8, -2.3], "RPBE": [1.39, 1.39, 4.5, 6.9, 8.5], "log10_prefactor": 19.1}], "SiH4*": [{"step": "SiH4* → SiH3* + H*, with no saddle by assumption", "values": "as above"}, {"step": "SiH4* → SiH3* + H*", "rev-vdW-DF2": [-1.04, 0.42, 9.0, 9.7, 10.3], "r²SCAN+rVV10": [-1.08, 0.48, 8.3, 9.2, 9.8], "optB88-vdW": [-1.04, 0.43, 8.9, 9.6, 10.2], "RPBE": [-0.99, 0.48, 8.4, 9.2, 9.8], "bonds_at_the_saddle": "Si–H 2.81 Å", "log10_prefactor": 13.4}, {"step": "SiH4* → SiH4(g)", "rev-vdW-DF2": [2.4, 2.4, -8.9, -4.5, -1.4], "r²SCAN+rVV10": [2.57, 2.57, -10.7, -6.0, -2.7], "optB88-vdW": [2.27, 2.27, -7.5, -3.3, -0.4], "RPBE": [1.66, 1.66, -0.9, 2.1, 4.2], "log10_prefactor": 16.6}], "H2*": [{"step": "H2* → 2 H*", "rev-vdW-DF2": [-2.3, 0.1, 11.6, 11.7, 11.8], "r²SCAN+rVV10": [-2.49, 0.1, 11.6, 11.8, 11.9], "optB88-vdW": [-2.28, 0.12, 11.4, 11.6, 11.7], "RPBE": [-2.16, 0.12, 11.4, 11.6, 11.7], "bonds_at_the_saddle": "H–H 0.84 Å", "log10_prefactor": 12.7}, {"step": "H2* → H2(g)", "values": "as above"}, {"step": "H2* + Cl* → HCl* + H*", "note": "Its top isn't a converged saddle, but is held where a learned potential's was.", "rev-vdW-DF2": [1.39, 1.59, -3.3, -0.6, 1.4], "r²SCAN+rVV10": [1.4, 1.61, -3.5, -0.7, 1.2], "optB88-vdW": [1.4, 1.6, -3.5, -0.7, 1.3], "RPBE": [1.17, 1.42, -1.5, 1.0, 2.7], "log10_prefactor": 13.4}], "CH3*": [{"step": "CH3* → CH2* + H*", "rev-vdW-DF2": [-0.64, 1.09, 3.4, 5.2, 6.5], "r²SCAN+rVV10": [-0.66, 1.12, 3.1, 4.9, 6.2], "optB88-vdW": [-0.59, 1.14, 2.8, 4.7, 6.1], "RPBE": [-0.45, 1.13, 2.9, 4.8, 6.1], "bonds_at_the_saddle": "C–H 1.54 Å", "log10_prefactor": 14.8}, {"step": "CH3* → CH3(g)", "rev-vdW-DF2": [3.22, 3.22, -16.3, -10.5, -6.4], "r²SCAN+rVV10": [3.15, 3.15, -15.5, -9.9, -5.9], "optB88-vdW": [3.12, 3.12, -15.3, -9.7, -5.7], "RPBE": [2.5, 2.5, -8.7, -4.2, -1.1], "log10_prefactor": 17.8}]}, "the_precursor_alone": {"about": "One dose and purge of the precursor on the clean face at 400 °C, in rev-vdW-DF2's simulation.", "gases_given_off_less_taken_up_per_nm2": {"Ti(CH3)Cl3(g)": -32, "TiCl3(g)": 21, "CH3(g)": 16, "H2(g)": 14, "TiCl4(g)": 8.2, "C2H2(g)": 0.33, "C2H4(g)": 0.21}, "left_on_each_nm2": {"C2H2*": 6.5, "Ti*": 2.7, "H*": 2.2, "C*": 0.73, "C2*": 0.14}, "doubt": "For its gases to leave at 400 °C, the model's crowding has to weaken their binding: TiCl3's by at least 1.8 eV and C2H2's by at least 1.9 eV. On a real face they may stay, or react in another way.", "one_of_its_routes": "Ti(CH3)Cl3(g) → TiCl3(g) + CH3(g)", "steps": [{"step": "Ti(CH3)Cl3(g) → Ti(CH3)Cl3*", "values": "as above"}, {"step": "Ti(CH3)Cl3* → TiCl3* + CH3*", "values": "as above"}, {"step": "TiCl3* → TiCl3(g)", "rev-vdW-DF2": [4.34, 4.34, -27.5, -19.6, -14.1], "r²SCAN+rVV10": [4.35, 4.35, -27.6, -19.7, -14.2], "optB88-vdW": [4.25, 4.25, -26.5, -18.8, -13.4], "RPBE": [2.93, 2.93, -12.5, -7.3, -3.6], "log10_prefactor": 18.5}, {"step": "CH3* → CH3(g)", "values": "as above"}]}, "by_thermodynamics": {"about": "Each reactant's most favourable overall reaction by itself or with the film, whatever its rate, among the calculated solids and this network's gases, by rev-vdW-DF2's free energy at 300 °C.", "Ti(CH3)Cl3": {"reaction": "12/5 Ti5Si3(s) + Ti(CH3)Cl3(g) → 9/5 Ti5Si4(s) + 3/2 TiCl2(s) + 3/2 TiH2(s) + TiC(s)", "electronic energy, and free energy at 200, 300 and 400 °C with each gas at 1 bar, in eV": {"rev-vdW-DF2": [-3.57, -2.24, -1.94, -1.65], "r²SCAN+rVV10": [-3.65, -2.32, -2.02, -1.72], "optB88-vdW": [-3.82, -2.49, -2.19, -1.9], "RPBE": [-0.8, 0.52, 0.82, 1.12]}, "agreement": "The functionals disagree on the sign at 300 °C, where they differ by up to 3.01 eV, or 173% of its mean size."}, "SiH4": {"reaction": "13/5 Ti5Si3(s) + SiH4(g) → 11/5 Ti5Si4(s) + 2 TiH2(s)", "electronic energy, and free energy at 200, 300 and 400 °C with each gas at 1 bar, in eV": {"rev-vdW-DF2": [-3.05, -1.99, -1.78, -1.58], "r²SCAN+rVV10": [-3.14, -2.07, -1.87, -1.66], "optB88-vdW": [-3.02, -1.95, -1.75, -1.54], "RPBE": [-1.92, -0.85, -0.65, -0.44]}, "agreement": "The functionals agree on the sign at 300 °C, where they differ by up to 1.22 eV, or 81% of its mean size."}, "H2": "none"}, "decomposition_in_the_gas": {"method": "Single points in Gaussian bases in our DFT code, on PBE0-D3(BJ) structures, for the single steps that a search with the learned potential OrbMol-v2 found likeliest. Saddles have transition-state theory's rates, and bonds that break without one a ceiling, from rejoining at every collision. The rates are for 10 Pa of the vapour in 100 Pa of N2, and are forward ones alone, so less is lost where the products rejoin. Surfaces, chains and routes of several steps aren't counted, and can be far faster. Against 5 measured rates of silanes' and aluminium alkyls' eliminations at high pressure, the rates were off by a mean factor of 18.1 in ωB97M-V, 19.8 in PBE0-D3(BJ) and 86.0 in r²SCAN-D4. As free-energy barriers, in ωB97M-V, 8 differences between them of over 0.2 eV (0.68 on average) were 29% off, and 100% had the right sign. So ωB97M-V missed our pass mark (tenfold, with differences under 50% off and 85% right in sign). No transition metal's rate was checked, nor the slowing at low pressure. These rates aren't in the simulation.", "Ti(CH3)Cl3": {"fastest_at_400_°C": "Ti(CH3)Cl3 → TiCl3 + CH3", "log10 of a ceiling on the calculated channels' forward rate per second at 200, 300 and 400 °C": {"ωB97M-V": [-5.4, -1.9, 0.3], "PBE0-D3(BJ)": [-5.9, -2.3, 0.0], "r²SCAN-D4": [-7.2, -3.2, -0.7], "ωB97M(2)": [-7.0, -3.1, -0.6], "CCSD(T)": [-7.2, -3.2, -0.7]}}, "SiH4": {"fastest_at_400_°C": "SiH4 → SiH2 + H2", "doubts": ["This molecule is one of the check's. At 837 °C and high pressure, ωB97M-V's rate for single molecules is 7.4 times too slow."], "log10 of the calculated channels' forward rate per second at 200, 300 and 400 °C": {"ωB97M-V": [-13.9, -9.4, -6.3], "PBE0-D3(BJ)": [-14.8, -10.2, -6.9], "r²SCAN-D4": [-15.2, -10.5, -7.2], "ωB97M(2)": [-14.9, -10.2, -7.0], "CCSD(T)": [-14.4, -9.8, -6.7]}}, "H2": {"fastest_at_400_°C": "H2 → 2 H", "log10 of a ceiling on the calculated channels' forward rate per second at 200, 300 and 400 °C": {"ωB97M-V": [-39.8, -31.6, -25.8], "PBE0-D3(BJ)": [-38.0, -30.1, -24.5], "r²SCAN-D4": [-39.4, -31.3, -25.6], "ωB97M(2)": [-39.8, -31.6, -25.8], "CCSD(T)": [-40.2, -31.9, -26.1]}}}}, "simulated_growth": {"about": "Simulated every 25 °C. Growth is the metal's atoms a nm² in the last cycle, and counts from 0.15. It's unlimited, as in chemical vapour deposition, if it's over 30 or if a dose of the precursor by itself still deposits over a quarter as much after 200 to 1,900 s of it, on the shared steps, which lack any traps or routes that this cycle's add. That deposit may then still be changing, by tenfold or more. What one reactant deposits otherwise is named at about that share, and etching is a net loss of the metal. Such rates assume an endless supply of gas. Self-limited growth needn't be saturated, since the cycle may clear the residues that stop a reactant by itself. A window is where growth is self-limited, the metal's share of the deposit is within 9 at.% of the film's, the precursor doesn't go on depositing with its residues, and no foreign solid is named. One is named only if it's favoured at the end of every dose (in unlimited growth, of the precursor's), among the elements and the incomplete set of compounds, nearly all binary, that were calculated. The face also has to hold over one atom a nm² of each of its foreign elements, even if only in whole ligands, so a solid may be favoured within a window too. Of several, the one that gains most for each of its atoms is named, though another may be more stable. Wherever growth passed those tests as self-limited, up to five cycles were also run with the precursor's dose 100 times as long, and likewise with that of any co-reactant with Al or Zn. The precursor's part of a deposit is its metal, and that co-reactant's is all the rest. Unless that part was then under 4.5 atoms a nm², or under 7.5 times the usual growth, whole runs followed with the dose 10 and 100 times as long, and one that swings gives its mean. A rise from one length to the next is steep if each usual dose's length adds over 0.15 atoms a nm², and over a quarter of the usual growth. Growth doesn't count as self-limited where that part passes 45 atoms a nm² (80 for the precursor on a metal, with a co-reactant of Si or B, or with one of Al or Zn where the precursor alone deposits under 0.15) with or after a steep rise, even if it then levels off. Where the hundredfold dose gave under 45, but over 13.5 and over 22.5 times the usual growth, a dose 1,000 times as long was run too, which counts only if its own rise is steep. All those runs start from the clean face, which a longer dose can poison sooner, so a rise can be missed. The amounts are given up to 400 °C, and not for the further runs. All four functionals put every checked deposition from a halide, a carbonyl or RuO4 too far uphill, by about half of its enthalpy's mean size, so a lack of growth, or etching, may be false even where they agree.", "doubt": "Any metal from the precursor by itself grows at this compound face's rates, though it would soon cover the face, so such growth may be false. The precursor's carbon has no sink in the model's main runs, so any that stays shuts the face, and limits the growth by assumption. A lack of deposition by the precursor alone, or a window's upper end, is therefore no sign that it's stable. In the other limit, if its carbon can also become graphite with no barrier, which may be too easy, the precursor alone first goes on depositing at 425 °C in rev-vdW-DF2. Only bare C atoms and chains become graphite, so any other fragments can jam the face, and delay that by over 100 K. TiCl3 leaves as fast as its vapour pressure in the model allows at 200 °C in r²SCAN+rVV10. That rate is an upper bound, and the pressure can be several powers of ten off, so any etching, onset or end of growth there is unsure. Near or below the simulated amounts of C*, DFT's layers rebuild the face or react, so their saturation is unsure, and a real face may go on reacting.", "rev-vdW-DF2": {"outcomes": {"50 to 150 °C": "no growth of Ti5Si3, with solid TiC favoured", "175 to 200 °C": "no growth of Ti5Si3, with solid C favoured", "225 to 500 °C": "no growth of Ti5Si3, with solid SiC favoured", "525 to 650 °C": "no growth of Ti5Si3, with solid SiC favoured; the precursor by itself deposits more if its residues can form Ti2C"}, "°C": [100, 150, 200, 250, 300, 350, 400], "Ti in a cycle": [0, 0.0092, 0, 0, 0, 0, 0], "Si in a cycle": [0, 0.0061, 0, 0, 0, 0, 0], "Ti from the precursor alone, with no sink for its carbon": [0, 0, 0, 0, 0, 0, 0], "Ti from the precursor alone, if its residues can form solids, and its carbon graphite, with no barrier": [0, 0, 0, 0, 0, 0, 0.073], "C left in broken ligands by its first dose": [2.2, 2.2, 2.8, 8.7, 9.1, 9.7, 14], "at_400_°C_where_the_cycles_give_no_growth": {"left_on_each_nm2": {"C*": 6.6, "C2*": 1.1}, "most_limiting_step": "None was found within a few cycles, but making C2H2* → C2H2(g) ten times faster both ways helps later. Over the last 20 of 200 more cycles the mean growth is 1.9e-07 with that haste, and 4.5e-08 without. No other step was followed so long."}}, "r²SCAN+rVV10": {"outcomes": {"50 to 200 °C": "no growth of Ti5Si3, with solid TiC favoured", "225 °C": "no growth of Ti5Si3, with solid C favoured", "250 to 475 °C": "no growth of Ti5Si3, with solid SiC favoured", "500 to 525 °C": "no growth of Ti5Si3, with solid SiC favoured; the precursor by itself deposits more if its residues can form TiC", "550 °C": "no growth of Ti5Si3, with solid SiC favoured; the precursor by itself deposits more if its residues can form Ti8C5", "575 to 625 °C": "no growth of Ti5Si3, with solid SiC favoured; the precursor by itself deposits more if its residues can form Ti2C", "650 °C": "no growth of Ti5Si3, with solid SiC favoured; the precursor by itself deposits more if its residues can form Ti8C5"}, "°C": [100, 150, 200, 250, 300, 350, 400], "Ti in a cycle": [0, 0, 0, 0, 0, 0, 0], "Si in a cycle": [0, 0, 0.023, 0, 0, 0, 0], "Ti from the precursor alone, with no sink for its carbon": [0, 0, 0, 0, 0, 0, 0], "Ti from the precursor alone, if its residues can form solids, and its carbon graphite, with no barrier": [0, 0, 0, 0, 0, 0, 0.0063], "still_changing_in_the_last_cycle": "225 °C", "C left in broken ligands by its first dose": [2.2, 2.2, 6.1, 9.0, 9.2, 9.8], "at_400_°C_where_the_cycles_give_no_growth": {"most_limiting_step": "None was confirmed. Making C2H2* → C2H2(g) ten times faster both ways raises the growth a few cycles later from 0.00011 to 0.0021, the most of 31 tried that pile up no residue, but that gain fades. Over the last 20 of 200 more cycles the mean growth is 1.9e-05 with that haste, and 1.3e-07 without. No other step was followed so long."}}, "optB88-vdW": {"outcomes": {"50 to 175 °C": "no growth of Ti5Si3, with solid TiC favoured", "200 to 350 °C": "no growth of Ti5Si3, with solid SiC favoured", "375 to 400 °C": "no growth of Ti5Si3, with solid SiC favoured; the precursor by itself deposits more if its residues can form Ti2C", "425 to 650 °C": "no growth of Ti5Si3, with solid SiC favoured; the precursor by itself deposits more if its residues can form Ti8C5"}, "°C": [100, 150, 200, 250, 300, 350, 400], "Ti in a cycle": [0, 0, 0, 0, 0, 0.089, 0], "Si in a cycle": [0, 0.013, 0.062, 0, 0, 0.18, 0], "Ti from the precursor alone, with no sink for its carbon": [0, 0, 0, 0, 0, 0, 0.015], "the same if its residues can form solids": [0, 0, 0, 0, 0, 0, 0.95], "Ti from the precursor alone, if its residues can form solids, and its carbon graphite, with no barrier": [0, 0, 0, 0, 0, 0, 0.93], "still_changing_in_the_last_cycle": "150 to 200 and 350 °C", "earlier_cycles_that_did_grow_where_the_last_doesn't,_if_ten_or_more": {"375 °C": 24}, "C left in broken ligands by its first dose": [2.2, 2.2, 2.8, 9.2, 9.1, 9.8, 13], "at_400_°C_where_the_cycles_give_no_growth": {"left_on_each_nm2": {"C*": 6.7, "C2*": 0.13}, "most_limiting_step": "The face is still slowly filling with C, of which the doses remove less than they bring."}}, "RPBE": {"outcomes": {"50 to 75 °C": "no growth of Ti5Si3", "100 to 125 °C": "no growth of Ti5Si3, with solid TiH2 favoured", "150 °C": "no growth of Ti5Si3", "175 °C": "self-limited growth", "200 °C": "self-limited growth; a dose converts or removes nearly all of the main solid within reach, so the amounts may depend on that assumed depth", "250 to 275 °C": "self-limited growth, off the film's composition", "300 °C": "no growth of Ti5Si3, with solid SiC favoured", "325 °C": "no growth of Ti5Si3, with solid SiC favoured; the precursor by itself deposits more if its residues can form Ti2C", "350 to 375 °C": "no growth of Ti5Si3, with solid SiC favoured; the precursor by itself deposits more if its residues can form Ti8C5", "400 °C": "no growth of Ti5Si3, with solid SiC favoured; the precursor by itself deposits more if its residues can form TiC", "425 to 650 °C": "no growth of Ti5Si3, with solid SiC favoured"}, "°C": [100, 150, 200, 250, 300, 350, 400], "Ti in a cycle": [0, 0.077, 1.6, 1.1, 0, 0, 0], "Si in a cycle": [0, 0.068, 1.1, 0, 0, 0], "Ti from the precursor alone, with no sink for its carbon": [0, 0, 0, 0, 0.03, 0, 0], "the same if its residues can form solids": [0, 0, 0, 0, 0.038, 2.4, 7.6], "Ti from the precursor alone, if its residues can form solids, and its carbon graphite, with no barrier": [0, 0, 0, 0, 0.038, 2.4, 7.6], "atoms a nm² in a cycle with longer doses of Ti(CH3)Cl3": {"275 °C, where a longer dose's amounts are still changing": {"times as long": [1, 10, 100], "Ti": [0.46, 0.12, 0], "Si": [0.92, 0.23, 0]}}, "still_changing_in_the_last_cycle": "150 and 275 °C", "C left in broken ligands by its first dose": [2.2, 2.4, 2.8, 5.1, 7.8, 4.4], "at_150_°C_where_the_cycles_give_no_growth": {"left_on_each_nm2": {"CH2*": 8.7, "H*": 4.6, "SiH4*": 4.0, "TiCl3*": 0.15}, "most_limiting_step": "CH3* → CH3(g), in the dose and purge of Ti(CH3)Cl3. Its barrier on the bare face is 2.50 eV. Made ten times faster both ways, it raises the growth a few cycles later from 0.076 to 0.12, the most of 9 tried that pile up no residue. Over the last 20 of 200 more cycles the mean growth is 0.17 with that haste, and 0.073 without."}}, "rev-vdW-DF2, if every adsorbate crowds every other": {"50 to 250 °C": "no growth of Ti5Si3, with solid TiC favoured", "275 to 400 °C": "unlimited growth, off the film's composition, with solid TiC favoured", "425 °C": "unlimited growth, off the film's composition, with solid TiC favoured; the precursor by itself deposits more if its residues can form Ti2C", "450 to 475 °C": "unlimited growth, off the film's composition, with solid TiC favoured; a dose converts or removes nearly all of the main solid within reach, so the amounts may depend on that assumed depth; the precursor by itself deposits more if its residues can form Ti2C", "500 to 575 °C": "unlimited growth, off the film's composition, with solid TiC favoured; the precursor by itself deposits more if its residues can form Ti2C", "600 to 650 °C": "no growth of Ti5Si3, with solid SiC favoured; the precursor by itself deposits more if its residues can form Ti2C"}, "rev-vdW-DF2, if a metal atom can join or leave the film with one halogen, as at a kink": {"50 to 150 °C": "no growth of Ti5Si3, with solid TiC favoured", "175 to 200 °C": "no growth of Ti5Si3, with solid C favoured", "225 to 500 °C": "no growth of Ti5Si3, with solid SiC favoured", "525 to 650 °C": "no growth of Ti5Si3, with solid SiC favoured; the precursor by itself deposits more if its residues can form Ti2C"}}, "one_simulated_cycle": {"about": "Cycle 100 of rev-vdW-DF2's simulation at 400 °C, on each nm². Only the largest amounts are given.", "doses": [{"dose": "Ti(CH3)Cl3", "gases_given_off_less_taken_up": {"H2(g)": 0.071, "Ti(CH3)Cl3(g)": -0.07, "TiCl3(g)": 0.07, "C2H2(g)": 0.032}, "left_after_its_purge": {"Si*": 17, "C*": 6.6, "H*": 2.1, "C2*": 1.1}, "change_in_solids": {}}, {"dose": "SiH4", "gases_given_off_less_taken_up": {"H2(g)": 0.0077}, "left_after_its_purge": {"Si*": 17, "C*": 6.6, "H*": 2.1, "C2*": 1.1}, "change_in_solids": {}}, {"dose": "H2", "gases_given_off_less_taken_up": {"H2(g)": -0.0073}, "left_after_its_purge": {"Si*": 17, "C*": 6.6, "H*": 2.1, "C2*": 1.1}, "change_in_solids": {}}]}, "simulated_window_up_to_400_°C": {"rev-vdW-DF2": "none", "r²SCAN+rVV10": "none", "optB88-vdW": "none", "RPBE": "175 to 225 °C", "agreement": "The functionals disagree on whether there is one.", "rev-vdW-DF2, if every adsorbate crowds every other": "none", "rev-vdW-DF2, if a metal atom can join or leave the film with one halogen, as at a kink": "none", "what the precursor's own deposition leaves of each window if its carbon can also become graphite with no barrier": {"RPBE": "175 to 225 °C"}, "self-limited growth, without the window's other conditions": {"rev-vdW-DF2": "none", "r²SCAN+rVV10": "none", "optB88-vdW": "none", "RPBE": "175 to 275 °C"}}}